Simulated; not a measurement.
{"series": "Al0.67Sc0.33N with n Mg on cation sites and n Ti on cation sites, in a cell of 48 formula units, stress-free", "what_changes": "the number n", "about": "These values are gathered from the members' own records, and the series may have further members that aren't given here. A pair of members is compared in the methods that have both. The methods disagree on it if two put it in opposite orders, each by more than any stated margin, and it's otherwise too close to tell if one is within that margin. Signs are counted likewise. A percentage is null where the mean size is within the margin. Agreement between methods doesn't show that they're right.", "quantities": [{"quantity": "the rock salt phase's energy over the wurtzite phase's, in meV per formula unit", "methods_and_checks": ["DFT, from structures that the learned potential PET-MAD proposed. Each semilocal functional has its own relaxations, and any other method is a single point on those of r²SCAN+rVV10. Rock salt's cations are always quasi-random. The nearest checks against measurements follow, for r²SCAN+rVV10. The dopant's share past which rock salt is lower than wurtzite, against where it first appears in films: 33% off on 4 values (mark 25%). This missed our marks. It's 49% against 35 to 40% in AlScN, 37% against 58% in ZnMgO, and 19% against 30% in AlCrN."], "members": [{"member": "n = 0 (Al32Sc16N48)", "r²SCAN+rVV10": 101.9, "r²SCAN": 147.4, "PBEsol": 26.4, "LDA": 3.3, "HSE06": 109.0}, {"member": "n = 1 (Al30Sc16TiMgN48)", "r²SCAN+rVV10": 84.3, "r²SCAN": 129.9, "PBEsol": 12.8, "LDA": -11.3, "HSE06": 93.3}, {"member": "n = 2 (Al28Sc16Ti2Mg2N48)", "r²SCAN+rVV10": 59.4, "r²SCAN": 105.3, "PBEsol": -7.7, "LDA": -33.3, "HSE06": 71.0}, {"member": "n = 4 (Al24Sc16Ti4Mg4N48)", "note": "The wurtzite phase isn't kept in LDA.", "r²SCAN+rVV10": 0.4, "r²SCAN": 46.4, "PBEsol": -58.9, "HSE06": 18.0}], "agreement": {"margin": 2.0, "all methods": {"on_each_member's_sign": {"agree": 1, "disagree": 3}, "on_each_pair's_order": {"agree": 6, "disagree": 0}}, "r²SCAN against r²SCAN+rVV10": {"on_each_member's_sign": {"agree": 3, "disagree": 0, "too_close_to_tell": 1}, "on_each_pair's_order": {"agree": 6, "disagree": 0}, "mean_difference": 45.8, "mean_absolute_difference_as_percent_of_the_mean_size": 74.4, "mean_absolute_difference_in_changes_between_members_as_percent_of_their_mean_size": 0.5}, "PBEsol against r²SCAN+rVV10": {"on_each_member's_sign": {"agree": 2, "disagree": 1, "too_close_to_tell": 1}, "on_each_pair's_order": {"agree": 6, "disagree": 0}, "mean_difference": -68.3, "mean_absolute_difference_as_percent_of_the_mean_size": 111.1, "mean_absolute_difference_in_changes_between_members_as_percent_of_their_mean_size": 16.1}, "HSE06 against r²SCAN+rVV10": {"on_each_member's_sign": {"agree": 3, "disagree": 0, "too_close_to_tell": 1}, "on_each_pair's_order": {"agree": 6, "disagree": 0}, "mean_difference": 11.3, "mean_absolute_difference_as_percent_of_the_mean_size": 18.4, "mean_absolute_difference_in_changes_between_members_as_percent_of_their_mean_size": 10.4}, "LDA against r²SCAN+rVV10": {"on_each_member's_sign": {"agree": 1, "disagree": 2}, "on_each_pair's_order": {"agree": 3, "disagree": 0}, "mean_difference": -95.6, "mean_absolute_difference_as_percent_of_the_mean_size": 116.8, "mean_absolute_difference_in_changes_between_members_as_percent_of_their_mean_size": 13.9}}}, {"quantity": "the wurtzite phase's gap, in eV", "methods_and_checks": ["DFT, from structures that the learned potential PET-MAD proposed. Each semilocal functional has its own relaxations, and any other method is a single point on those of r²SCAN+rVV10. The gap counts a defect's level. The nearest checks against measurements follow. The HSE06 gap, against AlScN, AlBN, AlYN and ZnMgO films: 12% off on 13 values (mark 10%); the changes are 39% off; 7 of 8 go the right way. This missed our marks."], "members": [{"member": "n = 0 (Al32Sc16N48)", "r²SCAN+rVV10": 3.7, "r²SCAN": 3.75, "PBEsol": 3.19, "LDA": 3.14, "HSE06": 4.58}, {"member": "n = 1 (Al30Sc16TiMgN48)", "r²SCAN+rVV10": 3.28, "r²SCAN": 3.29, "PBEsol": 2.9, "LDA": 2.87, "HSE06": 4.25}, {"member": "n = 2 (Al28Sc16Ti2Mg2N48)", "r²SCAN+rVV10": 2.92, "r²SCAN": 2.93, "PBEsol": 2.57, "LDA": 2.54, "HSE06": 3.8}, {"member": "n = 4 (Al24Sc16Ti4Mg4N48)", "note": "The wurtzite phase isn't kept in LDA.", "r²SCAN+rVV10": 2.21, "r²SCAN": 2.22, "PBEsol": 1.89, "HSE06": 3.07}], "agreement": {"margin": 0.03, "all methods": {"on_each_member's_sign": {"agree": 4, "disagree": 0}, "on_each_pair's_order": {"agree": 6, "disagree": 0}}, "r²SCAN against r²SCAN+rVV10": {"on_each_member's_sign": {"agree": 4, "disagree": 0}, "on_each_pair's_order": {"agree": 6, "disagree": 0}, "mean_difference": 0.02, "mean_absolute_difference_as_percent_of_the_mean_size": 0.7, "mean_absolute_difference_in_changes_between_members_as_percent_of_their_mean_size": 2.5}, "PBEsol against r²SCAN+rVV10": {"on_each_member's_sign": {"agree": 4, "disagree": 0}, "on_each_pair's_order": {"agree": 6, "disagree": 0}, "mean_difference": -0.39, "mean_absolute_difference_as_percent_of_the_mean_size": 12.9, "mean_absolute_difference_in_changes_between_members_as_percent_of_their_mean_size": 12.4}, "HSE06 against r²SCAN+rVV10": {"on_each_member's_sign": {"agree": 4, "disagree": 0}, "on_each_pair's_order": {"agree": 6, "disagree": 0}, "mean_difference": 0.897, "mean_absolute_difference_as_percent_of_the_mean_size": 29.6, "mean_absolute_difference_in_changes_between_members_as_percent_of_their_mean_size": 6.8}, "LDA against r²SCAN+rVV10": {"on_each_member's_sign": {"agree": 3, "disagree": 0}, "on_each_pair's_order": {"agree": 3, "disagree": 0}, "mean_difference": -0.45, "mean_absolute_difference_as_percent_of_the_mean_size": 13.6, "mean_absolute_difference_in_changes_between_members_as_percent_of_their_mean_size": 23.1}}}, {"quantity": "the barrier to uniform reversal by the layered hexagonal structure, in meV per formula unit", "methods_and_checks": ["DFT, from structures that the learned potential PET-MAD proposed. Each semilocal functional has its own relaxations, and any other method is a single point on those of r²SCAN+rVV10. A barrier is its top over the starting state, so it leaves out the larger climb from any lower structure on the way. Barriers have no measured values. The nearest checks against measurements follow, for r²SCAN+rVV10. The steepest slope of a uniform reversal's energy against its polarisation, in stress-free cells, against alloy films' coercive fields: 4.0 times as large on 9 values (mark 50%). This missed our marks. In clamped AlScN it's 6 times. Films switch by nuclei and moving walls. That slope's relative changes, against those of coercive fields: the changes are 39% off; 12 of 14 go the right way. This met our marks."], "members": [{"member": "n = 0 (Al32Sc16N48)", "r²SCAN+rVV10": 81.8, "r²SCAN": 91.2, "PBEsol": 52.7, "LDA": 46.0, "HSE06": 80.3}, {"member": "n = 1 (Al30Sc16TiMgN48)", "r²SCAN+rVV10": 67.9, "r²SCAN": 76.9, "PBEsol": 41.9, "LDA": 35.0, "HSE06": 66.7}, {"member": "n = 2 (Al28Sc16Ti2Mg2N48)", "r²SCAN+rVV10": 53.2, "r²SCAN": 61.9, "PBEsol": 30.7, "LDA": 23.6, "HSE06": 52.8}, {"member": "n = 4 (Al24Sc16Ti4Mg4N48)", "note": "The wurtzite phase isn't kept in LDA. Its own record lists a doubt. In PBEsol, the reversed state of the route by the layered hexagonal structure had 1 of its 24 columns turn back.", "r²SCAN+rVV10": 29.0, "r²SCAN": 37.6, "HSE06": 30.0}], "agreement": {"margin": 2.0, "all methods": {"on_each_member's_sign": {"agree": 4, "disagree": 0}, "on_each_pair's_order": {"agree": 6, "disagree": 0}}, "r²SCAN against r²SCAN+rVV10": {"on_each_member's_sign": {"agree": 4, "disagree": 0}, "on_each_pair's_order": {"agree": 6, "disagree": 0}, "mean_difference": 8.93, "mean_absolute_difference_as_percent_of_the_mean_size": 15.4, "mean_absolute_difference_in_changes_between_members_as_percent_of_their_mean_size": 1.6}, "HSE06 against r²SCAN+rVV10": {"on_each_member's_sign": {"agree": 4, "disagree": 0}, "on_each_pair's_order": {"agree": 6, "disagree": 0}, "mean_difference": -0.525, "mean_absolute_difference_as_percent_of_the_mean_size": 1.8, "mean_absolute_difference_in_changes_between_members_as_percent_of_their_mean_size": 4.8}, "PBEsol against r²SCAN+rVV10": {"on_each_member's_sign": {"agree": 3, "disagree": 0}, "on_each_pair's_order": {"agree": 3, "disagree": 0}, "mean_difference": -25.9, "mean_absolute_difference_as_percent_of_the_mean_size": 38.2, "mean_absolute_difference_in_changes_between_members_as_percent_of_their_mean_size": 23.1}, "LDA against r²SCAN+rVV10": {"on_each_member's_sign": {"agree": 3, "disagree": 0}, "on_each_pair's_order": {"agree": 3, "disagree": 0}, "mean_difference": -32.8, "mean_absolute_difference_as_percent_of_the_mean_size": 48.4, "mean_absolute_difference_in_changes_between_members_as_percent_of_their_mean_size": 21.7}}}, {"quantity": "the barrier on the lowest free path found, in meV per formula unit", "methods_and_checks": ["DFT, from structures that the learned potential PET-MAD proposed. Each semilocal functional has its own relaxations, and any other method is a single point on those of r²SCAN+rVV10. A barrier is its top over the starting state, so it leaves out the larger climb from any lower structure on the way. On a free path the rows of atoms needn't reverse in step, so its barrier depends on the cell's size. The main method is r²SCAN+rVV10. The other methods have only the saddle that is highest in the main one. Barriers have no measured values. The nearest checks against measurements follow, for r²SCAN+rVV10. The steepest slope of a uniform reversal's energy against its polarisation, in stress-free cells, against alloy films' coercive fields: 4.0 times as large on 9 values (mark 50%). This missed our marks. In clamped AlScN it's 6 times. Films switch by nuclei and moving walls. That slope's relative changes, against those of coercive fields: the changes are 39% off; 12 of 14 go the right way. This met our marks."], "members": [{"member": "n = 0 (Al32Sc16N48)", "r²SCAN+rVV10": 60.0, "r²SCAN": 58.1, "PBEsol": 56.9, "HSE06": 56.9}, {"member": "n = 1 (Al30Sc16TiMgN48)", "r²SCAN+rVV10": 58.4, "r²SCAN": 68.7, "PBEsol": 33.3, "LDA": 26.6, "HSE06": 57.4}, {"member": "n = 2 (Al28Sc16Ti2Mg2N48)", "note": "Its own record lists a doubt. In r²SCAN no saddle was found near the free path's top, so it has no value there.", "r²SCAN+rVV10": 41.5, "PBEsol": 21.6, "LDA": 15.4, "HSE06": 41.4}, {"member": "n = 4 (Al24Sc16Ti4Mg4N48)", "note": "The wurtzite phase isn't kept in LDA. Its own record lists a doubt. In r²SCAN and PBEsol no saddle was found near the free path's top, so it has no value there.", "r²SCAN+rVV10": 18.5, "HSE06": 20.0}]}, {"quantity": "the polarisation that reverses by the layered hexagonal structure, in μC/cm²", "methods_and_checks": ["DFT, from structures that the learned potential PET-MAD proposed. Each semilocal functional has its own relaxations, and any other method is a single point on those of r²SCAN+rVV10. The nearest checks against measurements follow, for r²SCAN+rVV10. The polarisation, against the remanent one of AlScN, AlBN, AlYN, AlGdN, GaScN and ZnMgO films: 7% off on 15 values (mark 10%); the changes are 37% off; 6 of 6 go the right way. This met our marks."], "members": [{"member": "n = 0 (Al32Sc16N48)", "r²SCAN+rVV10": 110.5, "r²SCAN": 111.3, "PBEsol": 108.4, "LDA": 108.6}, {"member": "n = 1 (Al30Sc16TiMgN48)", "r²SCAN+rVV10": 108.2, "r²SCAN": 109.4, "PBEsol": 105.8, "LDA": 105.3}, {"member": "n = 2 (Al28Sc16Ti2Mg2N48)", "r²SCAN+rVV10": 106.8, "r²SCAN": 108.1, "PBEsol": 103.8, "LDA": 102.6}, {"member": "n = 4 (Al24Sc16Ti4Mg4N48)", "note": "The wurtzite phase isn't kept in LDA. Its own record lists a doubt. In PBEsol, the reversed state of the route by the layered hexagonal structure had 1 of its 24 columns turn back.", "r²SCAN+rVV10": 96.9, "r²SCAN": 99.9}], "agreement": {"margin": 0.3, "all methods": {"on_each_member's_sign": {"agree": 4, "disagree": 0}, "on_each_pair's_order": {"agree": 6, "disagree": 0}}, "r²SCAN against r²SCAN+rVV10": {"on_each_member's_sign": {"agree": 4, "disagree": 0}, "on_each_pair's_order": {"agree": 6, "disagree": 0}, "mean_difference": 1.57, "mean_absolute_difference_as_percent_of_the_mean_size": 1.5, "mean_absolute_difference_in_changes_between_members_as_percent_of_their_mean_size": 15.9}, "PBEsol against r²SCAN+rVV10": {"on_each_member's_sign": {"agree": 3, "disagree": 0}, "on_each_pair's_order": {"agree": 3, "disagree": 0}, "mean_difference": -2.5, "mean_absolute_difference_as_percent_of_the_mean_size": 2.3, "mean_absolute_difference_in_changes_between_members_as_percent_of_their_mean_size": 24.3}, "LDA against r²SCAN+rVV10": {"on_each_member's_sign": {"agree": 3, "disagree": 0}, "on_each_pair's_order": {"agree": 3, "disagree": 0}, "mean_difference": -3.0, "mean_absolute_difference_as_percent_of_the_mean_size": 2.8, "mean_absolute_difference_in_changes_between_members_as_percent_of_their_mean_size": 62.2}}}]}